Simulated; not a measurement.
{"series": "On surfaces of HfF₄, SiBr₄ hands one Br to a metal atom, and leaves with one of the surface's halogen atoms", "what_changes": "the face or the site", "about": "These values are gathered from the members' own records, and the series may have further members that aren't given here. A pair of members is compared in the methods that have both. The methods disagree on it if two put it in opposite orders, each by more than any stated margin, and it's otherwise too close to tell if one is within that margin. Signs are counted likewise. A percentage is null where the mean size is within the margin. Agreement between methods doesn't show that they're right.", "quantities": [{"quantity": "the barrier from the lowest earlier minimum on the surface to the saddle, in eV", "methods_and_checks": ["A model of a step in thermal atomic layer etching. Materials and reagents are varied systematically, so this pair needn't be a known or workable etch. A star marks what is bound to the surface. Each gas is the one written molecule, though some would condense or form dimers, as those of Al and Ga do strongly. Plane-wave PAW DFT on slabs in the DFT code, with no zero-point terms. A learned potential proposed the structures, r²SCAN+rVV10 converged them, and any other method is a single point on those. This sort missed our check against the temperatures at which chlorosilanes begin to exchange Cl for F on fluoride powders, which tests only an order. Over 14 cases, the path's highest point over the free reagent in r²SCAN+rVV10 put 16 of 22 like pairs (73%) in the measured order, where the mark was 75% and chance gives 50%. No other reagent or sort of surface was tested. Si(CH₃)₄, which doesn't react, lay above SiCl₄ on 5 of the 5 fluorides that have both values, where the mark was 5 of 6. No single step's measured barrier was found. RPBE has no dispersion term, so can put a state that dispersion binds, as it does a large adsorbed molecule, far too high. The methods' agreement is therefore also counted without it. A search with twice the effort and another seed led DFT to a highest saddle or a product over 0.1 eV lower in 8 of 28 repeated cases (by up to 1.19 eV), and to another sort of outcome in 3. On bare oxides alone, it found a lower one in 4 of 7. "], "members": [{"member": "HfF₄(100)", "note": "F* + SiBr₄ → Br* + SiFBr₃. Si goes to a terminal F that isn't bonded to that Hf atom. Its own record lists a doubt.", "r²SCAN+rVV10": 0.79, "HSE06-D3(BJ)": 0.85, "rev-vdW-DF2": 0.87, "RPBE": 1.18, "ωB97M-V": 0.82}, {"member": "amorphous HfF₄", "note": "F* + SiBr₄ → Br* + SiFBr₃. Si goes to a terminal F of the same Hf atom. Its own record lists a doubt.", "r²SCAN+rVV10": 0.79, "HSE06-D3(BJ)": 0.73, "rev-vdW-DF2": 0.68, "RPBE": 0.5, "ωB97M-V": 0.82}], "agreement": {"margin": 0.03, "all methods but RPBE": {"on_each_member's_sign": {"agree": 2, "disagree": 0}, "on_each_pair's_order": {"agree": 0, "disagree": 0, "too_close_to_tell": 1}}, "all methods": {"on_each_member's_sign": {"agree": 2, "disagree": 0}, "on_each_pair's_order": {"agree": 0, "disagree": 0, "too_close_to_tell": 1}}, "HSE06-D3(BJ) against r²SCAN+rVV10": {"on_each_member's_sign": {"agree": 2, "disagree": 0}, "on_each_pair's_order": {"agree": 0, "disagree": 0, "too_close_to_tell": 1}, "mean_difference": 0.0, "mean_absolute_difference_as_percent_of_the_mean_size": 7.6, "mean_absolute_difference_in_changes_between_members_as_percent_of_their_mean_size": null}, "rev-vdW-DF2 against r²SCAN+rVV10": {"on_each_member's_sign": {"agree": 2, "disagree": 0}, "on_each_pair's_order": {"agree": 0, "disagree": 0, "too_close_to_tell": 1}, "mean_difference": -0.015, "mean_absolute_difference_as_percent_of_the_mean_size": 12.0, "mean_absolute_difference_in_changes_between_members_as_percent_of_their_mean_size": null}, "ωB97M-V against r²SCAN+rVV10": {"on_each_member's_sign": {"agree": 2, "disagree": 0}, "on_each_pair's_order": {"agree": 0, "disagree": 0, "too_close_to_tell": 1}, "mean_difference": 0.03, "mean_absolute_difference_as_percent_of_the_mean_size": 3.8, "mean_absolute_difference_in_changes_between_members_as_percent_of_their_mean_size": null}, "RPBE against r²SCAN+rVV10": {"on_each_member's_sign": {"agree": 2, "disagree": 0}, "on_each_pair's_order": {"agree": 0, "disagree": 0, "too_close_to_tell": 1}, "mean_difference": 0.05, "mean_absolute_difference_as_percent_of_the_mean_size": 43.0, "mean_absolute_difference_in_changes_between_members_as_percent_of_their_mean_size": null}}}, {"quantity": "the saddle's energy from the gas, in eV", "methods_and_checks": ["A model of a step in thermal atomic layer etching. Materials and reagents are varied systematically, so this pair needn't be a known or workable etch. A star marks what is bound to the surface. Each gas is the one written molecule, though some would condense or form dimers, as those of Al and Ga do strongly. Plane-wave PAW DFT on slabs in the DFT code, with no zero-point terms. A learned potential proposed the structures, r²SCAN+rVV10 converged them, and any other method is a single point on those. This sort missed our check against the temperatures at which chlorosilanes begin to exchange Cl for F on fluoride powders, which tests only an order. Over 14 cases, the path's highest point over the free reagent in r²SCAN+rVV10 put 16 of 22 like pairs (73%) in the measured order, where the mark was 75% and chance gives 50%. No other reagent or sort of surface was tested. Si(CH₃)₄, which doesn't react, lay above SiCl₄ on 5 of the 5 fluorides that have both values, where the mark was 5 of 6. No single step's measured barrier was found. RPBE has no dispersion term, so can put a state that dispersion binds, as it does a large adsorbed molecule, far too high. The methods' agreement is therefore also counted without it. A search with twice the effort and another seed led DFT to a highest saddle or a product over 0.1 eV lower in 8 of 28 repeated cases (by up to 1.19 eV), and to another sort of outcome in 3. On bare oxides alone, it found a lower one in 4 of 7. "], "members": [{"member": "HfF₄(100)", "note": "F* + SiBr₄ → Br* + SiFBr₃. Si goes to a terminal F that isn't bonded to that Hf atom. Its own record lists a doubt.", "r²SCAN+rVV10": 0.17, "HSE06-D3(BJ)": 0.23, "rev-vdW-DF2": 0.49, "RPBE": 1.87, "ωB97M-V": 0.18}, {"member": "amorphous HfF₄", "note": "F* + SiBr₄ → Br* + SiFBr₃. Si goes to a terminal F of the same Hf atom. Its own record lists a doubt.", "r²SCAN+rVV10": 0.11, "HSE06-D3(BJ)": 0.07, "rev-vdW-DF2": 0.27, "RPBE": 1.22, "ωB97M-V": 0.15}], "agreement": {"margin": 0.03, "all methods but RPBE": {"on_each_member's_sign": {"agree": 2, "disagree": 0}, "on_each_pair's_order": {"agree": 0, "disagree": 0, "too_close_to_tell": 1}}, "all methods": {"on_each_member's_sign": {"agree": 2, "disagree": 0}, "on_each_pair's_order": {"agree": 0, "disagree": 0, "too_close_to_tell": 1}}, "HSE06-D3(BJ) against r²SCAN+rVV10": {"on_each_member's_sign": {"agree": 2, "disagree": 0}, "on_each_pair's_order": {"agree": 1, "disagree": 0}, "mean_difference": 0.01, "mean_absolute_difference_as_percent_of_the_mean_size": 35.7, "mean_absolute_difference_in_changes_between_members_as_percent_of_their_mean_size": 166.7}, "rev-vdW-DF2 against r²SCAN+rVV10": {"on_each_member's_sign": {"agree": 2, "disagree": 0}, "on_each_pair's_order": {"agree": 1, "disagree": 0}, "mean_difference": 0.24, "mean_absolute_difference_as_percent_of_the_mean_size": 171.4, "mean_absolute_difference_in_changes_between_members_as_percent_of_their_mean_size": 266.7}, "ωB97M-V against r²SCAN+rVV10": {"on_each_member's_sign": {"agree": 2, "disagree": 0}, "on_each_pair's_order": {"agree": 0, "disagree": 0, "too_close_to_tell": 1}, "mean_difference": 0.025, "mean_absolute_difference_as_percent_of_the_mean_size": 17.9, "mean_absolute_difference_in_changes_between_members_as_percent_of_their_mean_size": 50.0}, "RPBE against r²SCAN+rVV10": {"on_each_member's_sign": {"agree": 2, "disagree": 0}, "on_each_pair's_order": {"agree": 1, "disagree": 0}, "mean_difference": 1.41, "mean_absolute_difference_as_percent_of_the_mean_size": 1003.6, "mean_absolute_difference_in_changes_between_members_as_percent_of_their_mean_size": 983.3}}}, {"quantity": "the adsorption energy, in eV", "methods_and_checks": ["A model of a step in thermal atomic layer etching. Materials and reagents are varied systematically, so this pair needn't be a known or workable etch. A star marks what is bound to the surface. Each gas is the one written molecule, though some would condense or form dimers, as those of Al and Ga do strongly. Plane-wave PAW DFT on slabs in the DFT code, with no zero-point terms. A learned potential proposed the structures, r²SCAN+rVV10 converged them, and any other method is a single point on those. This sort missed our check against the temperatures at which chlorosilanes begin to exchange Cl for F on fluoride powders, which tests only an order. Over 14 cases, the path's highest point over the free reagent in r²SCAN+rVV10 put 16 of 22 like pairs (73%) in the measured order, where the mark was 75% and chance gives 50%. No other reagent or sort of surface was tested. Si(CH₃)₄, which doesn't react, lay above SiCl₄ on 5 of the 5 fluorides that have both values, where the mark was 5 of 6. No single step's measured barrier was found. RPBE has no dispersion term, so can put a state that dispersion binds, as it does a large adsorbed molecule, far too high. The methods' agreement is therefore also counted without it. A search with twice the effort and another seed led DFT to a highest saddle or a product over 0.1 eV lower in 8 of 28 repeated cases (by up to 1.19 eV), and to another sort of outcome in 3. On bare oxides alone, it found a lower one in 4 of 7. "], "members": [{"member": "HfF₄(100)", "note": "F* + SiBr₄ → Br* + SiFBr₃. Its own record lists a doubt.", "r²SCAN+rVV10": -0.62, "HSE06-D3(BJ)": -0.63, "rev-vdW-DF2": -0.38, "RPBE": 0.69, "ωB97M-V": -0.64}, {"member": "amorphous HfF₄", "note": "F* + SiBr₄ → Br* + SiFBr₃. Its own record lists a doubt.", "r²SCAN+rVV10": -0.68, "HSE06-D3(BJ)": -0.66, "rev-vdW-DF2": -0.41, "RPBE": 0.72, "ωB97M-V": -0.67}], "agreement": {"margin": 0.03, "all methods but RPBE": {"on_each_member's_sign": {"agree": 2, "disagree": 0}, "on_each_pair's_order": {"agree": 0, "disagree": 0, "too_close_to_tell": 1}}, "all methods": {"on_each_member's_sign": {"agree": 0, "disagree": 2}, "on_each_pair's_order": {"agree": 0, "disagree": 0, "too_close_to_tell": 1}}, "HSE06-D3(BJ) against r²SCAN+rVV10": {"on_each_member's_sign": {"agree": 2, "disagree": 0}, "on_each_pair's_order": {"agree": 0, "disagree": 0, "too_close_to_tell": 1}, "mean_difference": 0.005, "mean_absolute_difference_as_percent_of_the_mean_size": 2.3, "mean_absolute_difference_in_changes_between_members_as_percent_of_their_mean_size": 50.0}, "rev-vdW-DF2 against r²SCAN+rVV10": {"on_each_member's_sign": {"agree": 2, "disagree": 0}, "on_each_pair's_order": {"agree": 0, "disagree": 0, "too_close_to_tell": 1}, "mean_difference": 0.255, "mean_absolute_difference_as_percent_of_the_mean_size": 39.2, "mean_absolute_difference_in_changes_between_members_as_percent_of_their_mean_size": 50.0}, "ωB97M-V against r²SCAN+rVV10": {"on_each_member's_sign": {"agree": 2, "disagree": 0}, "on_each_pair's_order": {"agree": 0, "disagree": 0, "too_close_to_tell": 1}, "mean_difference": -0.005, "mean_absolute_difference_as_percent_of_the_mean_size": 2.3, "mean_absolute_difference_in_changes_between_members_as_percent_of_their_mean_size": 50.0}, "RPBE against r²SCAN+rVV10": {"on_each_member's_sign": {"agree": 0, "disagree": 2}, "on_each_pair's_order": {"agree": 0, "disagree": 0, "too_close_to_tell": 1}, "mean_difference": 1.35, "mean_absolute_difference_as_percent_of_the_mean_size": 208.5, "mean_absolute_difference_in_changes_between_members_as_percent_of_their_mean_size": 150.0}}}, {"quantity": "the reaction energy, in eV", "methods_and_checks": ["A model of a step in thermal atomic layer etching. Materials and reagents are varied systematically, so this pair needn't be a known or workable etch. A star marks what is bound to the surface. Each gas is the one written molecule, though some would condense or form dimers, as those of Al and Ga do strongly. Plane-wave PAW DFT on slabs in the DFT code, with no zero-point terms. A learned potential proposed the structures, r²SCAN+rVV10 converged them, and any other method is a single point on those. This sort missed our check against the temperatures at which chlorosilanes begin to exchange Cl for F on fluoride powders, which tests only an order. Over 14 cases, the path's highest point over the free reagent in r²SCAN+rVV10 put 16 of 22 like pairs (73%) in the measured order, where the mark was 75% and chance gives 50%. No other reagent or sort of surface was tested. Si(CH₃)₄, which doesn't react, lay above SiCl₄ on 5 of the 5 fluorides that have both values, where the mark was 5 of 6. No single step's measured barrier was found. RPBE has no dispersion term, so can put a state that dispersion binds, as it does a large adsorbed molecule, far too high. The methods' agreement is therefore also counted without it. A search with twice the effort and another seed led DFT to a highest saddle or a product over 0.1 eV lower in 8 of 28 repeated cases (by up to 1.19 eV), and to another sort of outcome in 3. On bare oxides alone, it found a lower one in 4 of 7. "], "members": [{"member": "HfF₄(100)", "note": "F* + SiBr₄ → Br* + SiFBr₃. The surface after is in the lowest form that was found with the ligand on that atom, and not the path's own. Its own record lists a doubt.", "r²SCAN+rVV10": -0.31, "rev-vdW-DF2": -0.21, "RPBE": -0.06, "HSE06-D3(BJ)": -0.28, "ωB97M-V": -0.3}, {"member": "amorphous HfF₄", "note": "F* + SiBr₄ → Br* + SiFBr₃. Its own record lists a doubt.", "r²SCAN+rVV10": -0.38, "HSE06-D3(BJ)": -0.34, "rev-vdW-DF2": -0.26, "RPBE": -0.08, "ωB97M-V": -0.37}], "agreement": {"margin": 0.03, "all methods but RPBE": {"on_each_member's_sign": {"agree": 2, "disagree": 0}, "on_each_pair's_order": {"agree": 1, "disagree": 0}}, "all methods": {"on_each_member's_sign": {"agree": 2, "disagree": 0}, "on_each_pair's_order": {"agree": 0, "disagree": 0, "too_close_to_tell": 1}}, "rev-vdW-DF2 against r²SCAN+rVV10": {"on_each_member's_sign": {"agree": 2, "disagree": 0}, "on_each_pair's_order": {"agree": 1, "disagree": 0}, "mean_difference": 0.11, "mean_absolute_difference_as_percent_of_the_mean_size": 31.9, "mean_absolute_difference_in_changes_between_members_as_percent_of_their_mean_size": 28.6}, "HSE06-D3(BJ) against r²SCAN+rVV10": {"on_each_member's_sign": {"agree": 2, "disagree": 0}, "on_each_pair's_order": {"agree": 1, "disagree": 0}, "mean_difference": 0.035, "mean_absolute_difference_as_percent_of_the_mean_size": 10.1, "mean_absolute_difference_in_changes_between_members_as_percent_of_their_mean_size": 14.3}, "ωB97M-V against r²SCAN+rVV10": {"on_each_member's_sign": {"agree": 2, "disagree": 0}, "on_each_pair's_order": {"agree": 1, "disagree": 0}, "mean_difference": 0.01, "mean_absolute_difference_as_percent_of_the_mean_size": 2.9, "mean_absolute_difference_in_changes_between_members_as_percent_of_their_mean_size": 0.0}, "RPBE against r²SCAN+rVV10": {"on_each_member's_sign": {"agree": 2, "disagree": 0}, "on_each_pair's_order": {"agree": 0, "disagree": 0, "too_close_to_tell": 1}, "mean_difference": 0.275, "mean_absolute_difference_as_percent_of_the_mean_size": 79.7, "mean_absolute_difference_in_changes_between_members_as_percent_of_their_mean_size": 71.4}}}]}